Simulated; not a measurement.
{"formula": "Ac4Al3VO12", "space_group": "Im-3m", "property": "band gap", "method": {"name": "HSE06, without phonons or spin–orbit coupling, but for the values that name the coupling", "program": "dft", "known_error": "In our tests on seven magnetic oxides of Ti or V, HSE06's gap was 0.9 to 2.2 eV wider than the measured one."}, "notes": ["Whether the gap is direct is left open, since the calculated cell is nearly 4 copies of a smaller one, whose bands it folds together.", "Excitations within a partly filled d shell can absorb light far below this gap.", "That is with the moments along c, and is only an estimate, since a magnet's band edges may be other states in the two methods.", "The remaining notes are on the crystal's structure and ground state.", "r²SCAN+U can choose the wrong magnetic order, or give one to a crystal that really has none."], "caution": "The crystal's structure or ground state is in some doubt; see the notes after the results.", "structure": {"cell": {"a": 7.783}, "sites": [["Al", "6b", 0, 0.5, 0.5], ["Ac", "8c", 0.25, 0.25, 0.25], ["V", "2a", 0, 0, 0], ["O", "12d", 0.25, 0, 0.5], ["O", "12e", 0.2573, 0, 0]], "relaxed_in": "r²SCAN+U (U = 1 eV on V)", "starting_structure": "a calculated one from the Alexandria database"}, "values": {"band_gap_eV": 3.05, "gap_type": null, "least_direct_gap_eV": null, "band_gap_with_spin_orbit_eV": 3.05, "sizes_of_the_largest_moments_within_atomic_spheres_μB": {"V": 1.51}}, "ground_state": {"method": "r²SCAN+U", "program": "dft", "energy_above_hull_meV_per_atom": 4, "band_gap_eV": 1.51, "band_gap_with_spin_orbit_eV": 1.51, "magnetic_order": "ferromagnetic", "kind_of_order_is_decided_in_this_method": false}, "notes_on_the_results": {"notes": ["Spin–orbit coupling doesn't change the gap in r²SCAN+U on this structure, and so is taken not to change HSE06's.", "The remaining notes are on the crystal's structure and ground state.", "The magnetic order is undecided, since the lowest states are too close to rank with confidence."]}, "run_times": {"this_property": ["HSE06 single point with band energies (20 atoms, 3×3×3 k-mesh, bands at 5 k-points, spin-polarised): 32 s on 32 vCPUs (Intel Xeon)."]}}